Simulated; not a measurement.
{"material": "amorphous Ta₄₃Ti₃₃Si₂₄ oxide", "family": "amorphous high-κ oxides", "design": {"base": "Ta", "second": "Ti", "second_percent": 33, "third": "Si", "third_percent": 24, "fourth": null, "fourth_percent": 0, "nitrogen": 0}, "nominal_atomic_percent": {"O": 68.9, "Si": 7.47, "Ta": 13.37, "Ti": 10.26}, "method": "One cell of this glass, which learned potentials quenched from the melt and DFT then relaxed. One cell's values scatter about the glass's. Springs kept the hot anions from pairing. So fast a quench leaves more disorder than a real glass has, and the composition may really crystallise or unmix. VASP then calculated the cells in r²SCAN+rVV10 at one k-point, without spin. A cell counts as relaxed if no force is over 0.15 eV/Å. A learned potential proposes how the ions follow a strain or a field, and directions in which it slides are pinned. That can leave one cell's modulus a fifth too high. The moduli are Voigt's averages, an upper bound. Neighbours are counted within 1.32 times the cation's usual distance to its three nearest anions, and their means are over the cations. The mean bond length averages each kind of bond's median. The formation energy is from the elements' crystals and molecules, whose runs had their own cutoff and k-meshes, with no correction. The electrons' responses are plain r²SCAN's. The spectrum is of independent electrons on a finer mesh, with the empty bands raised by HSE06's shift. Tauc's line is fitted where α is 30,000 to 200,000 per cm, and no gap is given where it ends well below the cells' lowest transitions. The index is at 633 nm, from ε∞ in a finite field, with that spectrum's dispersion.", "check_against_measurements": {"summary": "Against measurements on dense films and bulk glasses of oxides and oxynitrides, this method's mean error, and its root-mean-square error in a change, were: density 1% low and 5% (45 cases); Young's modulus 18% low and 21% (29 cases); index 1% high and 3% (34 cases); dielectric constant κ 3% low and 37% (76 cases); Tauc gap 13% low and 23% (31 cases, and 1 with no value). Over amorphous materials of all sorts, they were 1% high and 2% for 50 bond lengths, and 1% high and 13% for 53 coordination numbers. No formation energy or thermal conductivity was compared.", "properties": {"density": {"bar": "met", "least_change_taken_as_resolved": "12%"}, "Young's modulus": {"bar": "missed, with an error in a change of 21% (23% among films), against a bar of 11% and 64% for predicting no change", "least_change_taken_as_resolved": "26%"}, "refractive index": {"bar": "missed, with an error in a change of 4.1% among films, against a bar of 3.5% and 19% for predicting no change", "least_change_taken_as_resolved": "7%"}, "dielectric constant κ": {"bar": "missed, with an error in a change of 37% (45% among films), against a bar of 15% and 90% for predicting no change", "least_change_taken_as_resolved": "57%"}, "Tauc gap": {"bar": "missed, with an error in a change of 23%, against a bar of 9% and 39% for predicting no change", "least_change_taken_as_resolved": "26%"}, "mean bond length": {"bar": "missed, with an error in a change of 2.7% among films, against a bar of 2% and 22% for predicting no change", "least_change_taken_as_resolved": "4%"}, "mean coordination number": {"bar": "missed, with an error in a change of 13% (15% among films), against a bar of 10% and 69% for predicting no change", "least_change_taken_as_resolved": "17%"}}}, "atoms_in_the_cell": {"O": 69, "Si": 7, "Ta": 14, "Ti": 10}, "density_g_per_cm3": 5.423, "youngs_modulus_gpa": 94.56, "mean_coordination": 5.097, "mean_bond_length_angstrom": 1.88, "formation_energy_ev_per_atom": -3.071, "bulk_modulus_gpa": 71.289, "shear_modulus_gpa": 36.968, "failures": [], "structure_from_the_learned_potential": {"cubic_cell_side_angstrom": 10.924, "positions_angstrom": {"O": [[0.07, 9.991, 5.146], [4.88, 7.347, 6.259], [3.89, 8.307, 8.489], [6.365, 4.046, 7.802], [8.952, 9.449, 7.086], [7.246, 6.664, 0.429], [9.984, 2.56, 9.519], [1.187, 4.292, 9.182], [2.196, 9.709, 6.734], [3.376, 10.458, 2.031], [1.463, 6.932, 9.605], [0.544, 5.286, 6.266], [2.797, 4.252, 5.088], [6.887, 10.894, 0.28], [3.056, 1.928, 0.341], [1.474, 1.57, 9.261], [9.763, 7.756, 5.202], [8.647, 0.664, 5.041], [3.93, 6.907, 1.274], [8.628, 8.684, 1.215], [0.064, 7.67, 7.573], [5.983, 8.866, 2.077], [2.345, 3.145, 2.56], [7.755, 2.986, 4.306], [1.24, 1.022, 2.441], [8.636, 3.255, 6.969], [4.046, 8.349, 3.629], [6.518, 1.355, 6.305], [2.73, 6.269, 7.304], [3.69, 1.613, 4.113], [0.14, 9.699, 9.704], [2.167, 5.864, 2.809], [2.989, 4.661, 0.413], [8.172, 4.382, 9.62], [0.149, 4.287, 3.64], [9.268, 4.923, 0.741], [3.296, 10.701, 9.078], [6.244, 6.499, 4.124], [0.237, 6.961, 1.27], [8.863, 6.51, 3.006], [1.99, 2.06, 6.442], [4.966, 6.002, 8.579], [4.477, 4.759, 2.694], [10.094, 0.527, 0.407], [7.427, 8.595, 4.805], [5.679, 4.425, 10.44], [5.05, 9.106, 10.704], [9.885, 1.84, 2.947], [5.197, 1.569, 1.767], [5.373, 3.671, 5.266], [8.726, 0.559, 8.825], [7.668, 8.976, 9.56], [7.383, 2.47, 0.543], [4.076, 1.063, 6.827], [7.956, 5.401, 5.821], [9.425, 9.966, 3.213], [0.51, 3.442, 0.616], [0.259, 0.243, 7.611], [1.589, 7.324, 4.923], [10.059, 5.301, 8.486], [7.5, 0.899, 2.692], [9.82, 7.506, 10.161], [5.908, 10.645, 8.167], [7.012, 4.525, 2.287], [5.339, 9.953, 5.609], [0.691, 9.396, 1.477], [3.847, 3.517, 8.867], [2.679, 8.862, 10.898], [8.072, 6.907, 7.9]], "Si": [[8.481, 1.646, 3.747], [6.703, 1.22, 1.344], [5.179, 4.435, 8.883], [5.445, 0.204, 6.691], [4.135, 6.991, 7.637], [3.327, 5.476, 1.776], [3.735, 9.307, 9.714]], "Ta": [[9.045, 9.729, 5.155], [8.298, 4.909, 7.757], [7.293, 4.354, 0.452], [3.297, 1.448, 2.164], [0.857, 8.582, 6.042], [9.328, 6.804, 1.23], [10.639, 10.83, 2.067], [6.96, 8.523, 0.463], [1.435, 5.342, 4.521], [2.166, 0.589, 7.644], [1.018, 5.834, 8.031], [4.096, 8.733, 1.775], [0.744, 8.243, 10.753], [10.61, 0.713, 9.378]], "Ti": [[5.439, 8.274, 4.828], [9.175, 8.145, 8.418], [0.58, 2.965, 2.392], [5.899, 4.761, 3.728], [2.533, 3.302, 10.229], [10.319, 4.117, 10.114], [3.547, 2.589, 5.545], [7.03, 3.009, 6.018], [8.25, 6.833, 4.705], [7.254, 10.745, 9.344]]}}, "structure_relaxed_by_dft": {"cubic_cell_side_angstrom": 10.971, "positions_angstrom": {"O": [[0.017, 9.724, 5.585], [4.797, 7.457, 6.256], [4.282, 8.396, 8.632], [6.318, 4.236, 7.904], [8.824, 9.371, 7.146], [7.275, 6.794, 0.433], [10.078, 2.518, 9.584], [1.119, 4.304, 9.321], [2.428, 9.86, 6.746], [3.417, 10.527, 2.015], [1.538, 6.899, 9.721], [0.834, 5.181, 6.443], [2.965, 4.384, 5.062], [6.964, 0.073, 0.184], [3.064, 1.966, 0.406], [1.58, 1.637, 9.32], [9.553, 7.501, 5.28], [8.585, 0.363, 4.993], [3.798, 6.966, 1.286], [8.679, 8.838, 1.252], [10.934, 7.692, 7.628], [5.983, 8.869, 2.126], [2.291, 3.112, 2.6], [8.042, 2.838, 4.231], [1.317, 0.944, 2.482], [8.673, 3.287, 7.024], [4.0, 8.466, 3.651], [6.615, 1.517, 6.205], [2.401, 7.078, 7.315], [3.717, 1.647, 4.145], [0.373, 9.775, 9.707], [2.071, 5.794, 2.784], [2.839, 4.684, 0.331], [8.194, 4.288, 9.695], [0.139, 4.194, 3.826], [9.204, 5.062, 0.718], [3.437, 10.815, 9.104], [6.059, 6.561, 4.092], [0.233, 6.993, 1.25], [8.817, 6.577, 2.959], [2.133, 2.202, 6.511], [4.344, 5.824, 8.372], [4.377, 4.705, 2.48], [10.271, 0.45, 0.398], [7.389, 8.53, 4.77], [5.672, 4.746, 10.438], [5.104, 9.285, 10.864], [10.02, 1.591, 3.037], [5.247, 1.546, 1.815], [5.493, 3.69, 5.107], [8.935, 0.448, 8.842], [7.646, 9.001, 9.605], [7.315, 2.62, 0.604], [4.206, 1.142, 6.815], [7.775, 5.244, 5.802], [9.784, 9.791, 3.345], [0.264, 3.43, 0.794], [0.436, 0.308, 7.638], [1.43, 7.305, 4.871], [10.033, 5.384, 8.581], [7.615, 0.789, 2.579], [9.889, 7.689, 10.213], [6.081, 10.828, 8.11], [6.988, 4.625, 2.345], [5.453, 10.083, 5.585], [0.861, 9.38, 1.466], [3.948, 3.35, 9.013], [2.757, 8.928, 10.873], [7.968, 6.851, 7.938]], "Si": [[8.568, 1.392, 3.743], [6.745, 1.264, 1.311], [5.08, 4.514, 8.93], [5.605, 0.328, 6.627], [3.996, 7.197, 7.625], [3.202, 5.496, 1.676], [3.865, 9.43, 9.775]], "Ta": [[9.109, 9.498, 5.186], [8.2, 4.887, 7.853], [7.262, 4.513, 0.476], [3.338, 1.456, 2.21], [1.182, 8.493, 6.299], [9.368, 6.934, 1.224], [10.802, 10.785, 2.077], [6.995, 8.659, 0.511], [1.459, 5.344, 4.543], [2.331, 0.667, 7.666], [0.893, 5.865, 8.182], [4.08, 8.791, 1.771], [0.82, 8.28, 10.782], [10.78, 0.687, 9.418]], "Ti": [[5.413, 8.384, 4.826], [9.097, 8.118, 8.426], [0.53, 2.902, 2.519], [5.704, 4.862, 3.629], [2.547, 3.235, 10.219], [10.312, 4.074, 10.239], [3.649, 2.678, 5.549], [7.235, 3.144, 5.8], [8.098, 6.707, 4.661], [7.39, 10.794, 9.314]]}}, "run_times": ["melt and quench on the learned potential PET-MAD-S 1.6 (with VASP's single points, to correct its pressure), 6 runs (96 to 103 atoms): 6,580 to 8,562 s each on 4 vCPUs (AMD EPYC).", "r²SCAN+rVV10 relaxation in VASP, 6 runs (96 to 103 atoms): 388 to 3,729 s each on 16 vCPUs (AMD EPYC).", "r²SCAN response to a field in VASP, 4 runs (96 to 103 atoms): 1,210 to 3,221 s each on 16 vCPUs (AMD EPYC, Intel Xeon).", "r²SCAN+rVV10 force constants in VASP, 4 runs (96 to 103 atoms): 688 to 933 s each on 16 vCPUs (AMD EPYC).", "r²SCAN+rVV10 elastic constants in VASP, 6 runs (96 to 103 atoms): 929 to 3,180 s each on 16 vCPUs (AMD EPYC, Intel Xeon).", "HSE06 levels in VASP, 4 runs (96 to 103 atoms): 144 to 399 s each on 16 vCPUs (AMD EPYC).", "r²SCAN optical spectrum in VASP, 4 runs (96 to 103 atoms): 601 to 927 s each on 16 vCPUs (AMD EPYC, Intel Xeon).", "r²SCAN response to a field in VASP (again, by damped steps, as the Born charges had missed their sum rule) (100 atoms): 3,495 s on 16 vCPUs (AMD EPYC)."]}